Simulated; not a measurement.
{"formula": "MgHg2CdTe4", "space_group": "I-42m", "property": "point defect", "of": {"defect": "Pm on Hg's site"}, "method": {"name": "r²SCAN+rVV10 supercell at one k-point, searched from several starting structures in PBEsol, corrected for its size, and set against HSE06's band edges, with the 4f electrons of Pm held in the core, as many as Pm³⁺ has", "program": "VASP 6.6.1, with our DFT code for the band edges and the permittivity, and pydefect 0.10.1 for the correction", "known_error": "This sort of defect wasn't checked systematically, but donors' levels deeper than 0.1 eV were 0.4 eV from measured ones on average, and anion vacancies' 0.6 eV; any level at which the 4f shell of Pm gains or loses an electron is missing, and so is any charge that needs one; formation energies were 0.5 eV off for Schottky and Frenkel pairs, nearly all in halides, and a like calculation of neutral oxygen vacancies was 0.8 eV off."}, "notes": ["Charges from +1 to −1 were calculated, in a supercell of 48 atoms whose images lie 12.2 Å apart. There, at one mean-value k-point, away from Γ, VASP relaxed ten defect structures with PBEsol, and then, with r²SCAN+rVV10, the best at each charge that the defect held. A relaxation stops, often at its first step in the second functional, once it is predicted to gain under 4 meV more in the first or 8 meV in the second, and that gain is counted. One that runs out of steps may have up to 50 meV left. The size correction (after Kumagai and Oba) uses a static permittivity of 13.0 to 15.5 by axis.", "Only the nearest neighbours are listed, so longer bonds may be left out.", "The remaining notes are on the crystal's structure and ground state.", "The ground state's two gaps alone don't show whether spin–orbit coupling has inverted the bands.", "Without spin–orbit coupling, a narrow gap in r²SCAN+rVV10 of a compound of Sb, Te, Hg or Tl can be too wide as well as too narrow.", "With spin–orbit coupling a gap in r²SCAN+rVV10 is usually too narrow, unless the bands are inverted, so it needn't be nearer the real one than the gap without."], "structure": {"cell": {"a": 6.513, "c": 12.954}, "sites": [["Mg", "2a", 0, 0, 0], ["Hg", "4d", 0, 0.5, 0.25], ["Cd", "2b", 0, 0, 0.5], ["Te", "8i", 0.2475, 0.2475, 0.1231]], "relaxed_in": "r²SCAN+rVV10", "starting_structure": "a calculated one from the Alexandria database"}, "values": {"host_band_gap_eV": 1.11, "stable_charges": [1, 0], "transition_levels": [{"charges": "+1/0", "above_valence_band_eV": 1.11, "below_conduction_band_eV": 0.01, "kind": "shallow donor"}], "formation_energy_with_fermi_level_at_valence_band_top_eV": {"+1": 0.55, "0": 1.65, "-1": 3.56}, "formation_energy_with_fermi_level_in_mid_gap_eV": 1.1, "growth_for_these_energies": {"favours_the_defect": "most", "chemical_potentials_from_elements_at_0_K_eV": {"Pm": -3.85, "Hg": 0.0}, "in_equilibrium_with": ["the phases into which the crystal would decompose, in its place", "elemental Hg", "solid HgTe from the Materials Project", "solid Pm₂Te₃ (structure by analogy)"]}}, "ground_state": {"method": "r²SCAN+rVV10", "program": "our DFT code", "energy_above_hull_meV_per_atom": 11, "magnetic_order": "none"}, "notes_on_the_results": {"notes": ["Aligned by the mean electrostatic potential, HSE06's valence-band top lies 0.22 eV below r²SCAN+rVV10's, and its conduction-band bottom 0.18 eV above r²SCAN+rVV10's, whose gap is 0.71 eV with the supercell's settings. These values leave out spin–orbit coupling, which narrows the ground state's gap by 0.24 eV. Unless it is said below, a deep level stays put while those edges move, so its depth changes by that edge's shift.", "The level (+1/0) is shallow: no deeper state of its electron was found by a search that began in PBEsol, and a hydrogen-like model with a calculated band mass of 0.093 free-electron masses binds it by under 0.01 eV. No negative state was found to be stable in the gap (though the crossing (+1/−1) lies only 0.39 eV inside the conduction band).", "At a charge of +1, it has 4 Te at 3.00 Å, where Hg had 4 Te at 2.83 Å.", "At a charge of −1 it or the atoms near it can rearrange, but the best such structure that was found misses being stable by 0.79 eV where it comes nearest: it has 4 Te at 2.90 to 3.03 Å, where Hg had 4 Te at 2.83 Å, and lies 0.6 Å off the site, and one Hg atom has moved 2.0 Å off its site.", "These energies put the crystal 11 meV per atom above its competing phases of other formulas, which is within the functional's error, so it is taken as level with them, which narrows the chemical potentials' range or fixes them.", "The 4f electrons of Pm are held in the core, so any band edge, level or trapping that they would bring is left out. At a charge of −1 the extra electrons spread widely from each of the search's usual starting structures that settled in PBEsol, whose conduction band lies too low. So three distorted starting structures were relaxed again at a k-point where that band lies 0.48 eV higher. The lowest structure that kept those electrons localised was relaxed in r²SCAN+rVV10 at the usual k-point, and kept them there too."]}, "run_times": {"this_property": ["Our DFT code, r²SCAN single point, 2 runs (8 atoms): 9 s (32 k-points) and 15 s (147 k-points) on 4 vCPUs (AMD EPYC).", "Our DFT code, r²SCAN single point with band energies, 3 runs (8 atoms, 75 k-points): from 11 s (bands at 3 k-points) to 27 s (bands at 61 k-points) on 4 vCPUs (AMD EPYC), summing to 50 s.", "Our DFT code, HSE06 single point (8 atoms, 75 k-points): 44 s on 16 vCPUs (AMD EPYC).", "Our DFT code, r²SCAN DFPT Γ-point phonons, permittivity and Born charges with their ground state (8 atoms, 147 k-points, further k-points of its own for the field's response): 89 s on 16 vCPUs (AMD EPYC).", "pydefect, finite-size charge corrections, 11 runs: 2 to 3 s each on 4 vCPUs (Intel Xeon), summing to 29 s.", "Its runs, timed or not, include those on the perfect crystal, and any on an element, but not those behind its hull of competing phases."]}}